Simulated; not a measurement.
{"formula": "NbO(AsO4)", "space_group": "Pna2_1", "property": "relaxed structure and formation energy", "method": {"name": "r²SCAN", "program": "dft", "known_error": "On oxides and halides in our tests, it missed measured formation enthalpies by 0.07 eV per atom and volumes by 1% on average. Its competing phases and elements may have used any of our builds. Put on one zero, their energies agreed within 0.13 meV per atom in nine of ten, but about one magnetic run in fifty ended in another state."}, "notes": ["A learned potential took the relaxation's first steps, and DFT finished it. No distortion of lower symmetry was looked for, except any that an order of spins or orbitals brings, so the crystal may be unstable against one.", "The hull is built from a list of measured and predicted phases of these elements, in the same method. Most of those were relaxed by a learned potential and then loosely by DFT, which in a few left the potential's cell as it was.", "In our tests the cohesive energies of 22 transition metals missed by 0.4 eV per atom on average, and a compound carries its elements' errors in proportion.", "A label such as O1 counts that element's sites, in the structure's order.", "The formation energy is relative to bcc Nb, black As (not its usual form) and O₂ molecules.", "In a wide-gap oxide of Ti, V, Nb, Ta, Mo or W, the gap in r²SCAN is typically 0 to 15% below the measured edge of absorption, by our tests."], "structure": {"cell": {"a": 11.647, "b": 6.798, "c": 5.426}, "sites": [["Nb", "4a", 0.0591, 0.1593, 0], ["As", "4a", 0.1541, 0.4686, 0.4791], ["O", "4a", 0.0101, 0.0314, 0.2897], ["O", "4a", 0.0853, 0.6842, 0.5049], ["O", "4a", 0.1123, 0.3106, 0.6968], ["O", "4a", 0.1339, 0.3798, 0.1958], ["O", "4a", 0.2049, 0.0129, 0.0116]], "relaxed_in": "r²SCAN", "before_relaxation": {"source": "a guess, made by putting other elements into another crystal's structure, and relaxing or resizing it with learned potentials", "space_group": "Pna2_1", "cell": {"a": 11.555, "b": 6.815, "c": 5.441}, "sites": [["Nb", "4a", 0.0578, 0.1591, 0], ["As", "4a", 0.1536, 0.4716, 0.48], ["O", "4a", 0.0107, 0.0321, 0.2904], ["O", "4a", 0.0909, 0.6929, 0.5006], ["O", "4a", 0.1103, 0.3183, 0.7012], ["O", "4a", 0.13, 0.3785, 0.2002], ["O", "4a", 0.2033, 0.0108, 0.0054]]}}, "values": {"formation_energy_eV_per_atom": -2.105, "energy_above_hull_meV_per_atom": 7, "cohesive_energy_eV_per_atom": 5.46, "band_gap_eV": 3.34, "gap_is_direct": false, "least_direct_gap_eV": 3.39, "density_g_per_cm3": 3.83, "volume_Å3_per_atom": 15.34, "magnetic_order": "none", "dimensions_of_bonding": 3, "is_polar": true, "nearest_neighbours_Å": {"As–O": 1.67, "Nb–O": 1.89}, "neighbours": {"Nb": "6 O at 1.89 to 2.04 Å [NbO₆ octahedron, angles 85 to 93°]", "As": "4 O (2 at 1.67 and 2 at 1.68 Å) [AsO₄ tetrahedron]", "O1": "2 Nb at 1.89 and 1.91 Å (160° apart)", "O2, O3, O4 and O5": "1 As at 1.67 to 1.68 Å and 1 Nb at 1.97 to 2.04 Å (As–O–Nb 144 to 170°)"}, "shortest_distances_of_other_pairs_Å": {"Nb–Nb": 3.74}, "lowest_mixture_of_other_formulas": [{"formula": "Nb9O21(AsO4)", "space_group": "C2", "share_of_atoms": 0.556, "formation_energy_eV_per_atom": -2.746, "structure_is_from": "the Materials Project"}, {"formula": "As2O5", "space_group": "P2_12_12_1", "share_of_atoms": 0.444, "formation_energy_eV_per_atom": -1.209, "structure_is_from": "the Materials Project"}], "energy_above_that_mixture_meV_per_atom": -42}, "notes_on_the_results": {"notes": ["Through its 6 O, Nb shares corners with 2 Nb (Nb–O–Nb 160°) and 4 As. Through its 4 O, As shares corners with 4 Nb.", "The crystal lies 7 meV per atom above another structure of this formula, one from OQMD in space group P4/n. That structure has a formation energy of −2.112 eV per atom and 12.6 Å³ per atom, and is listed with 14 atoms in its primitive cell. On its own mesh of k-points, that structure's gap is 3.7 eV in r²SCAN.", "The relaxed crystal is itself among the listed phases, one built by analogy with a form of NbPO₅.", "No moments survive from a start with parallel spins.", "The band gap is indirect, from a point near k = (0.5, 0.5, 0.08) to Γ. The least direct gap lies at the zone-boundary point k = (0.5, 0.5, 0). Here k is in the reciprocal axes of the conventional cell."]}, "run_times": {"relaxation_and_ground_state": ["The learned potential PET-MAD, first guess at the structure, which DFT may not use (28 atoms): 14 s on 4 vCPUs (AMD EPYC).", "r²SCAN single point (28 atoms, 24 k-points, spin-polarised): 43 s on 4 vCPUs (AMD EPYC).", "r²SCAN single point (28 atoms, 108 k-points): 17 s on 16 vCPUs (AMD EPYC).", "r²SCAN relaxation (28 atoms, 24 k-points, 7 steps): 16 s on 16 vCPUs (AMD EPYC).", "r²SCAN single point with band energies, 2 runs (28 atoms, 24 k-points): 16 s (bands at 24 k-points) and 24 s (bands at 61 k-points) on 16 vCPUs (AMD EPYC).", "r²SCAN single point with band energies (28 atoms, 24 k-points, bands at 6 k-points): 24 s on 4 vCPUs (AMD EPYC).", "Together these used 25 vCPU-minutes."]}}